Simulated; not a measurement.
{"step": "SiI3N(C(CH3)(NCH(CH3)2))(CH(CH3)2)* → SiI2N(C(CH3)(NCH(CH3)2))(CH(CH3)2)* + I*", "face": "NiSi(010)", "about": "Part of a network of reactions for the thermal atomic layer deposition of NiSi on itself. The slab was cut from the crystal at rev-vdW-DF2's lattice (a = 5.156, b = 3.364, c = 5.600 Å), and is 6.7 Å thick, with its lowest 40% of atoms held and Ni and Si outermost. In rev-vdW-DF2 its surface energy is 16% above that of the lowest face that was tried, (111), at chemical potentials midway between those of the film's equilibria with its two neighbouring solids. In rev-vdW-DF2's tests of this slab with Cl, CO and an adatom, a finer k-mesh than the energies' moved an energy of adsorption by up to 0.01 eV (0.9%), a wider cell (where the site was the same) by 0.05 eV (3.9%), and more held layers by 0.03 eV (2.3%), where the percentages are of those energies' mean size. Large adsorbates in the wide cell also shift the top atoms sideways, by up to 0.5 Å, which those tests don't cover. ", "method": "Plane-wave PAW DFT in our DFT code. rev-vdW-DF2 made the structures and vibrations, from starts that learned potentials proposed, and r²SCAN+rVV10, optB88-vdW and RPBE are single points on those structures. optB88-vdW is close kin to rev-vdW-DF2, so their agreement shows little, and RPBE has no dispersion, so it binds large fragments too weakly. A star marks what is adsorbed. Each fragment is alone in its cell on a clean face, where a film that grows is crowded and rough. Energies are electronic, with no zero-point energy unless they say so. The slab is Ni60Si60, with its lowest 48 atoms held, in a cell of 1.73 nm² by 27.5 Å, with a dipole correction. Its k-mesh is 2×2 shifted for structures and 3×3 shifted for energies, which are extrapolated from a Gaussian smearing of 0.2 eV. Each energy had a search for lower electronic states. rev-vdW-DF2's also tested for a magnet, and the other methods have spin only where it found one. Wavenumbers are with the slab held still, so by the reduced mass the stretch of a bond to one of its atoms is too low, by up to about half where that atom is much the lighter. Reactants and products are each at their lowest found, and apart, from runs that aren't among those timed here. For a metal complex that any cycle doses, a whole silane, H2, O2, O3 and N2O, that is only among the forms in which it lands from the gas. Free molecules and solids were relaxed in rev-vdW-DF2 too, in cells and meshes of their own, and each method has one cutoff for them and the slab. Atoms count as bonded within 1.22 times the sum of their covalent radii plus 0.1 Å, and hollows of different stacking aren't told apart.", "search": "The learned potential PET-MAD began 18 scans and 40 guesses with the bonds half made, and refined the lowest, which it also tried at 24 other places. Another learned potential climbed from 32 copies of the lowest tops. DFT tried 3 of the lowest paths, and a lower one may exist. Moves between sites and conformers are taken to be faster than the step. One calculator jumped between all these structures, which is the likely cause of any warning on its trajectory's energy.", "known_errors": ["Against 15 barriers of small molecules on Ru, Rh, Ir and NiAl, derived from measurements (three are those of functionals that match molecular beams, one of them RPBE), the mean absolute error was 0.41 eV (46% of the mean size) in rev-vdW-DF2, 0.50 (55%) in r²SCAN+rVV10, 0.35 (39%) in optB88-vdW and 0.16 (18%) in RPBE. On average rev-vdW-DF2 put the 7 from the gas 0.56 eV (77%) too low, the 5 splittings on the surface 0.29 eV (31%) too low and the 3 recombinations 0.28 eV (22%) too high. In rev-vdW-DF2, 29 differences between them of over 0.2 eV (0.87 on average) were 58% off, and 86% had the right sign. So rev-vdW-DF2 missed our pass mark (0.2 eV and 25%, with differences under 50% off and 85% right in sign). RPBE met it. Trends between faces are barely tested. No measured case had a halogen, a precursor or a large ligand, or was on Mo or a silicide.", "A random 162 steps were searched again on PET-MAD alone, about three times as hard and from another seed. In rev-vdW-DF2 its top was over 0.1 eV lower (about 14% of a typical barrier) in 24, and that much higher in 11. Only 10 of the lower ones were converged saddles that lead to the products, and those were at most 0.5 eV lower.", "As a test of the program alone, VASP made r²SCAN+rVV10 single points on the same structures for 1099 steps of smaller fragments without spin. Its barriers differed from our DFT code's by a mean 0.004 eV (0.6% of their mean size), and by at most 0.03."], "outcome": "The top is a saddle that was converged on DFT's forces, with a negative curvature along its mode. DFT relaxations from its two sides gave the structures before and after it. Those could stop at 0.05 eV/Å, so either may be a shelf and no true minimum.", "top_above_the_reactants_eV": {"rev-vdW-DF2": 0.21, "r²SCAN+rVV10": 0.15, "optB88-vdW": 0.3, "RPBE": 0.79, "range": "0.64 eV, 177% of their mean size (0.15 eV without RPBE)"}, "top_above_the_free_molecule_eV": {"rev-vdW-DF2": -0.72, "r²SCAN+rVV10": -0.85, "optB88-vdW": -0.74, "signs": "differ, but only by RPBE's"}, "reaction_energy_eV": {"rev-vdW-DF2": -2.28, "r²SCAN+rVV10": -2.67, "optB88-vdW": -2.22, "signs": "agree"}, "rates": {"about": "By transition-state theory, at kT/h over the highest in free energy of the top and the two sides, with no tunnelling, diffusion or count of equivalent paths. Where two fragments meet, a constant is per site, and is to be multiplied by both coverages. The adsorbate's atoms vibrate harmonically on a rigid slab, with imaginary modes and those under 50 cm⁻¹ raised to that, which understates the entropy of what is loosely bound.", "°C": [200, 300, 400], "forward": {"rev-vdW-DF2_zero_point_change_to_the_top_eV": -0.03, "rev-vdW-DF2_prefactor_over_the_top_at_300_°C_per_s": "3.3e+11", "log10_rate_constant_per_s": {"rev-vdW-DF2": [9.6, 9.9, 10.1], "r²SCAN+rVV10": [10.3, 10.5, 10.6], "optB88-vdW": [8.6, 9.1, 9.5], "RPBE": [3.5, 4.9, 5.8], "range": [6.8, 5.6, 4.8], "range_without_RPBE": [1.7, 1.4, 1.1]}}, "backward": {"rev-vdW-DF2_zero_point_change_to_the_top_eV": -0.03, "rev-vdW-DF2_prefactor_over_the_top_at_300_°C_per_s": "1.1e+13", "log10_rate_constant_per_s": {"rev-vdW-DF2": [-13.2, -8.6, -5.4], "r²SCAN+rVV10": [-16.7, -11.5, -7.8], "optB88-vdW": [-13.6, -8.9, -5.6], "RPBE": [-5.6, -2.3, 0.0], "range": [11.1, 9.2, 7.8], "range_without_RPBE": [3.5, 2.9, 2.4]}}, "from_the_gas": {"about": "Of an ideal gas that is trapped at every collision, and then either leaves or takes this step, on 15 sites a nm².", "collisions_per_site_and_s_at_10_Pa": [3400.0, 3100.0, 2900.0], "log10_chance_per_collision": {"rev-vdW-DF2": [-0.1, -0.9, -1.7], "r²SCAN+rVV10": [0.0, -0.2, -0.8], "optB88-vdW": [-0.1, -0.8, -1.6], "RPBE": [-19.7, -17.5, -15.9], "range": [19.7, 17.3, 15.1], "range_without_RPBE": [0.1, 0.7, 0.9]}}}, "in_rev-vdW-DF2": {"apart": {"SiI3N(C(CH3)(NCH(CH3)2))(CH(CH3)2)*": "I to 1 Ni; I to 1 Si", "SiI2N(C(CH3)(NCH(CH3)2))(CH(CH3)2)*": "C to 1 Si; N to 1 Si; Si to 1 Si; I to 1 Ni", "I*": "I to 1 Ni and 2 Si"}, "along_the_path": {"before": {"eV_against_the_top_on_the_structures_mesh": -0.11, "parting_Si28–I31_Å": 2.5, "bonded": "N to 1 Si; I to 1 Ni"}, "top": {"eV_against_the_top_on_the_structures_mesh": 0.0, "parting_Si28–I31_Å": 2.71, "bonded": "N to 1 Si; I to 1 Ni"}, "after": {"eV_against_the_top_on_the_structures_mesh": -0.63, "parting_Si28–I31_Å": 4.59, "bonded": "N to 1 Si; I to 1 Ni; I to 2 Ni and 1 Si"}}, "at_the_top": {"bonds_to_the_slab_Å": {"N6–Si(s)": [1.94], "I29–Ni(s)": [2.61]}, "own_bonds_Å": {"C1–C5": 1.48, "C5–N6": 1.33, "N6–C7": 1.52, "C7–C9": 1.52, "C7–C13": 1.53, "C5–N17": 1.4, "N17–C18": 1.52, "C18–C20": 1.53, "C18–C24": 1.53, "N17–Si28": 1.79, "Si28–I29": 2.58, "Si28–I30": 2.54, "Si28–I31": 2.71}, "bader_charge_e": -0.5, "bader_charges_e": {"C1": -0.05, "C5": 0.9, "N6": -1.31, "C7": 0.29, "C9": 0.0, "C13": 0.01, "N17": -1.38, "C18": 0.3, "C20": 0.03, "C24": 0.01, "Si28": 1.42, "I29": -0.27, "I30": -0.39, "I31": -0.29}, "work_function_eV": {"clean": 5.02, "with_it": 4.06}, "d_band_centre_of_the_bonded_atoms_when_clean_eV": -1.77, "largest_move_of_a_slab_atom_Å": 0.58, "wavenumbers_cm-1": "49i 14 23 29 35 44 63 67 69 81 89 96 106 116 125 129 141 163 187 210 219 226 236 240 264 274 289 326 339 369 380 425 450 486 498 552 591 603 802 832 868 888 903 906 921 930 947 991 1014 1075 1093 1111 1116 1157 1163 1229 1297 1304 1315 1329 1340 1352 1356 1359 1370 1375 1391 1409 1411 1415 1426 1429 1436 1440 1449 1459 2761 2855 2892 2917 2934 2949 2954 2972 2981 2994 3004 3013 3015 3021 3024 3036 3060", "structure_Å": "C1 0.00 0.00 2.13; H2 0.73 -0.81 1.91; H3 0.47 0.78 2.74; H4 -0.25 0.46 1.16; C5 -1.22 -0.55 2.75; N6 -1.95 -1.48 2.12; C7 -2.69 -2.44 3.04; H8 -2.89 -1.86 3.95; C9 -4.01 -2.97 2.52; H10 -4.49 -3.55 3.32; H11 -3.88 -3.63 1.65; H12 -4.70 -2.15 2.25; C13 -1.73 -3.59 3.36; H14 -2.19 -4.26 4.10; H15 -1.52 -4.18 2.45; H16 -0.77 -3.22 3.75; N17 -1.56 -0.06 4.02; C18 -0.44 -0.21 5.04; H19 0.35 -0.77 4.50; C20 -0.92 -1.09 6.19; H21 -0.09 -1.29 6.88; H22 -1.72 -0.58 6.76; H23 -1.31 -2.05 5.83; C24 0.17 1.10 5.52; H25 0.53 1.73 4.69; H26 -0.54 1.69 6.12; H27 1.04 0.88 6.17; Si28 -2.63 1.38 4.04; I29 -4.68 0.84 2.58; I30 -3.57 1.82 6.36; I31 -1.55 3.42 2.62; Si(s) -1.77 -1.91 0.24; Ni(s) -4.33 1.67 0.12"}}, "notes": ["SiI3N(C(CH3)(NCH(CH3)2))(CH(CH3)2)* is taken as it lands from the gas, with no full bond from its Si to the slab. A form with one may be much lower, and may be the one in which it lands on another face.", "Whatever has over nine atoms other than H is in a wider cell than the rest. Each energy is taken against its own cell's clean slab.", "In RPBE the reactant lies above the free molecule at this structure, so that method's rates here mean little."], "doubts": ["Some of these results are doubtful; see the notes after them."], "notes_on_the_results": {"doubts": ["SiI3N(C(CH3)(NCH(CH3)2))(CH(CH3)2)* moves distant atoms of the slab by up to 0.42 Å, so its energy may include a change of the face itself.", "The top moves distant atoms of the slab by up to 0.5 Å, so its energy may include a change of the face itself."]}, "run_times": ["a search for a fragment's poses with the learned potential PET-MAD (151 atoms): 1,510 s on 16 vCPUs (Intel Xeon).", "a search for a step's saddles with the learned potential PET-MAD (151 atoms): 3,361 s on 16 vCPUs (AMD EPYC).", "rev-vdW-DF2 search for a saddle and its ends in our DFT code, with the learned potential PET-MAD choosing the steps (151 atoms): 3,550 s on 16 vCPUs (Intel Xeon).", "rev-vdW-DF2 relaxation of a slab in our DFT code (120 atoms): 128 s on 16 vCPUs (Intel Xeon).", "rev-vdW-DF2 single point on a slab in our DFT code, with a search for lower electronic states, 3 runs (120 to 151 atoms): 47 to 2,034 s each on 16 vCPUs (AMD EPYC, Intel Xeon).", "r²SCAN+rVV10 single point on a slab in our DFT code, with a search for lower electronic states, 2 runs (120 to 151 atoms): 834 to 1,125 s each on 16 vCPUs (Intel Xeon).", "optB88-vdW single point on a slab in our DFT code, with a search for lower electronic states, 2 runs (120 to 151 atoms): 124 to 214 s each on 16 vCPUs (AMD EPYC, Intel Xeon).", "RPBE single point on a slab in our DFT code, with a search for lower electronic states, 2 runs (120 to 151 atoms): 61 to 128 s each on 16 vCPUs (AMD EPYC, Intel Xeon).", "searches for saddles and their ends with a learned potential, and not DFT (151 atoms): 31 s on one shared H100.", "rev-vdW-DF2 force constants of an adsorbate by finite differences in our DFT code, 6 runs (151 atoms): 1,338 to 2,391 s each on 16 vCPUs (AMD EPYC, Intel Xeon)."]}